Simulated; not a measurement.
{"formula": "MnInWO6", "space_group": "P4_2nm", "property": "band gap and magnetic moments under pressure", "method": {"name": "r²SCAN+U (U = 1.7 eV on Mn and 3 eV on W), from cells of slightly less and more volume with the shape and atoms relaxed, at 0 K", "program": "dft", "known_error": "In our tests of r²SCAN on nine mostly stiff crystals without moments, the gap's dE/d ln V was on average 1.0 eV from the measured one and its dE/dP 7 meV per GPa, though a soft crystal's error per GPa can be many times that, and those tests say nothing of a magnet's slopes."}, "notes": ["The slopes leave out spin–orbit coupling, which can change them.", "The remaining notes are on the crystal's structure and ground state.", "In our tests on oxides, the gap in r²SCAN with a U missed measured ones by 0.5 eV on average, and was about as often too wide as too narrow.", "r²SCAN+U can choose the wrong magnetic order, or give one to a crystal that really has none."], "caution": "Some of these results are doubtful; see the notes after them.", "structure": {"cell": {"a": 4.771, "c": 9.17}, "sites": [["Mn", "2a", 0, 0, 0], ["In", "2a", 0, 0, 0.3316], ["W", "2a", 0, 0, 0.6652], ["O", "4c", 0.1807, 0.1807, 0.8342], ["O", "4c", 0.1936, 0.1936, 0.5222], ["O", "4c", 0.209, 0.209, 0.1587]], "relaxed_in": "r²SCAN+U (U = 1.7 eV on Mn and 3 eV on W)", "starting_structure": "a calculated one from the Alexandria database"}, "values": {"gap_slope_with_pressure_meV_per_GPa": -13.4, "gap_slope_with_log_volume_eV": 2.44, "least_direct_gap_slope_with_log_volume_eV": 2.44, "log_moment_slope_with_log_volume": 0.3, "hydrostatic_bulk_modulus_GPa": 182}, "ground_state": {"method": "r²SCAN+U", "program": "dft", "energy_above_hull_meV_per_atom": 59, "band_gap_eV": 0.92, "band_gap_with_spin_orbit_eV": 0.91, "magnetic_order": "ferromagnetic"}, "notes_on_the_results": {"notes": ["With 2% less and more volume (steps of 0.02 in ln V), and the shape and atoms relaxed, in the same magnetic order, the pressure changes by +3.84 and −3.45 GPa, which is a bulk modulus of 182 GPa. Each 1% of volume changes a by 0.40% and c by 0.21%.", "The r²SCAN+U gap changes by −51 meV when squeezed and by +47 meV when stretched, so dE/d ln V is 2.44 eV and dE/dP is −13.4 meV per GPa.", "The least direct gap changes by −51 meV when squeezed and by +47 meV when stretched, so its dE/d ln V is 2.44 eV and its dE/dP is −13.4 meV per GPa.", "The integral of the spin density's size, which is 0.48 μB per atom, changes by −0.56% when squeezed and by +0.62% when stretched, so d ln m/d ln V is 0.30. The net moment doesn't change.", "A small strain leads to a lower energy, so the structure may be unstable, and these results are for it with its symmetry kept."]}, "run_times": {"this_property": ["r²SCAN+U relaxation in a fixed cell, 5 runs (18 atoms, 192 k-points, spin-polarised): from 20 s (2 steps) to 45 s (5 steps) on 16 vCPUs (AMD EPYC), summing to 2.8 min.", "r²SCAN+U single point with band energies, 3 runs (18 atoms, 192 k-points, bands at 34 k-points, spin-polarised): 16 to 20 s each on 16 vCPUs (AMD EPYC), summing to 55 s.", "Together these used 60 vCPU-minutes."]}}